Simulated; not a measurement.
{"series": "Reduction of Sb(V) with n × chloride, at a net charge of −1, to Sb(III), with a proton for each electron", "what_changes": "the number of ligands, n", "about": "These values are gathered from the members' own records, and the series may have further members that aren't given here. A pair of members is compared in the methods that have both. The methods disagree on it if two put it in opposite orders, each by more than any stated margin, and it's otherwise too close to tell if one is within that margin. Signs are counted likewise. A percentage is null where the mean size is within the margin. Agreement between methods doesn't show that they're right.", "quantities": [{"quantity": "standard potential against the hydrogen electrode, in V, with 12 outer waters", "methods_and_checks": ["Single points in def2-TZVPD and SMD water, with any CCSD(T) in a local approximation (DLPNO) and near its basis limit, on B3LYP-D4's structures and vibrations of the lowest forms that a learned potential proposed, at 25 °C. Any CCSD(T) has ωB97M-V's outer waters. All methods share their arrangements, which scatter by about 6 kJ/mol a solute, so small differences between members may be chance. Against 76 potentials that were measured, or follow from measured constants, ωB97M-V's values with 12 outer waters were 0.20 V off on average (34% of their mean size), with a mean error of +0.12. The other methods' average misses were: PBE0-D3(BJ) 0.19, r²SCAN-D4 0.31, CCSD(T) 0.08 (on 12). Between like-charged cases that differ only in the ion or the ligand, the 104 changes were off by 35% of their measured mean size, and 96% of the 83 of 0.2 V or more had the right sign. Within one oxidation state, the 46 changes were off by 14% of their measured mean size, and 100% of the 35 of 0.2 V or more had the right sign. The check of ωB97M-V, whose marks were 0.3 V, 50% and 85%, was passed."], "members": [{"member": "n = 1", "note": "[SbCl(OH)₅]⁻ + 2 H⁺ + 2 e⁻ ⇌ [SbCl(OH)₃]⁻ + 2 H₂O.", "ωB97M-V": 0.59, "PBE0-D3(BJ)": 0.68, "r²SCAN-D4": 0.5, "CCSD(T)": 0.55}, {"member": "n = 2", "note": "[SbCl₂(OH)₄]⁻ + 2 H⁺ + 2 e⁻ ⇌ [SbCl₂(OH)₂]⁻ + 2 H₂O.", "ωB97M-V": 0.65, "PBE0-D3(BJ)": 0.74, "r²SCAN-D4": 0.59, "CCSD(T)": 0.63}], "agreement": {"margin": 0.05, "all methods": {"on_each_member's_sign": {"agree": 2, "disagree": 0}, "on_each_pair's_order": {"agree": 1, "disagree": 0}}, "PBE0-D3(BJ) against ωB97M-V": {"on_each_member's_sign": {"agree": 2, "disagree": 0}, "on_each_pair's_order": {"agree": 1, "disagree": 0}, "mean_difference": 0.09, "mean_absolute_difference_as_percent_of_the_mean_size": 14.5, "mean_absolute_difference_in_changes_between_members_as_percent_of_their_mean_size": 0.0}, "r²SCAN-D4 against ωB97M-V": {"on_each_member's_sign": {"agree": 2, "disagree": 0}, "on_each_pair's_order": {"agree": 1, "disagree": 0}, "mean_difference": -0.075, "mean_absolute_difference_as_percent_of_the_mean_size": 12.1, "mean_absolute_difference_in_changes_between_members_as_percent_of_their_mean_size": 50.0}, "CCSD(T) against ωB97M-V": {"on_each_member's_sign": {"agree": 2, "disagree": 0}, "on_each_pair's_order": {"agree": 1, "disagree": 0}, "mean_difference": -0.03, "mean_absolute_difference_as_percent_of_the_mean_size": 4.8, "mean_absolute_difference_in_changes_between_members_as_percent_of_their_mean_size": 33.3}}}, {"quantity": "standard potential against the hydrogen electrode, in V, with no outer waters", "methods_and_checks": ["Single points in def2-TZVPD and SMD water, with any CCSD(T) in a local approximation (DLPNO) and near its basis limit, on B3LYP-D4's structures and vibrations of the lowest forms that a learned potential proposed, at 25 °C. Each species' form was chosen by ωB97M-V, allowing for outer waters, and so needn't be its lowest without them, or in another method. Against 76 potentials that were measured, or follow from measured constants, ωB97M-V's values with no outer waters were 0.47 V off on average (83% of their mean size), with a mean error of +0.43. The other methods' average misses were: PBE0-D3(BJ) 0.36, r²SCAN-D4 0.27, LC-ωPBE-D3(BJ) 0.44, CCSD(T) 0.29 (on 12). Between like-charged cases that differ only in the ion or the ligand, the 104 changes were off by 29% of their measured mean size, and 99% of the 83 of 0.2 V or more had the right sign. Within one oxidation state, the 46 changes were off by 18% of their measured mean size, and 100% of the 35 of 0.2 V or more had the right sign. The check of ωB97M-V, whose marks were 0.3 V, 50% and 85%, was missed."], "members": [{"member": "n = 1", "note": "[SbCl(OH)₅]⁻ + 2 H⁺ + 2 e⁻ ⇌ [SbCl(OH)₃]⁻ + 2 H₂O.", "ωB97M-V": 0.64, "PBE0-D3(BJ)": 0.66, "r²SCAN-D4": 0.51, "LC-ωPBE-D3(BJ)": 0.56, "CCSD(T)": 0.61}, {"member": "n = 2", "note": "[SbCl₂(OH)₄]⁻ + 2 H⁺ + 2 e⁻ ⇌ [SbCl₂(OH)₂]⁻ + 2 H₂O.", "ωB97M-V": 0.76, "PBE0-D3(BJ)": 0.78, "r²SCAN-D4": 0.64, "LC-ωPBE-D3(BJ)": 0.67, "CCSD(T)": 0.73}], "agreement": {"margin": 0.05, "all methods": {"on_each_member's_sign": {"agree": 2, "disagree": 0}, "on_each_pair's_order": {"agree": 1, "disagree": 0}}, "PBE0-D3(BJ) against ωB97M-V": {"on_each_member's_sign": {"agree": 2, "disagree": 0}, "on_each_pair's_order": {"agree": 1, "disagree": 0}, "mean_difference": 0.02, "mean_absolute_difference_as_percent_of_the_mean_size": 2.9, "mean_absolute_difference_in_changes_between_members_as_percent_of_their_mean_size": 0.0}, "r²SCAN-D4 against ωB97M-V": {"on_each_member's_sign": {"agree": 2, "disagree": 0}, "on_each_pair's_order": {"agree": 1, "disagree": 0}, "mean_difference": -0.125, "mean_absolute_difference_as_percent_of_the_mean_size": 17.9, "mean_absolute_difference_in_changes_between_members_as_percent_of_their_mean_size": 8.3}, "LC-ωPBE-D3(BJ) against ωB97M-V": {"on_each_member's_sign": {"agree": 2, "disagree": 0}, "on_each_pair's_order": {"agree": 1, "disagree": 0}, "mean_difference": -0.085, "mean_absolute_difference_as_percent_of_the_mean_size": 12.1, "mean_absolute_difference_in_changes_between_members_as_percent_of_their_mean_size": 8.3}, "CCSD(T) against ωB97M-V": {"on_each_member's_sign": {"agree": 2, "disagree": 0}, "on_each_pair's_order": {"agree": 1, "disagree": 0}, "mean_difference": -0.03, "mean_absolute_difference_as_percent_of_the_mean_size": 4.3, "mean_absolute_difference_in_changes_between_members_as_percent_of_their_mean_size": 0.0}}}]}